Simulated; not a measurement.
{"formula": "Cu2AgZn6", "space_group": "C2/m", "property": "electric field gradients and quadrupole couplings", "method": {"name": "r²SCAN", "program": "dft", "known_error": "In our tests on 74 crystals, 83 quadrupole couplings of various elements lay typically 10% from the measured ones, and within 25% four times in five, though small ones can be far off."}, "notes": ["The gradients are for atoms at rest. Vzz is the tensor's principal value of largest size. A coupling is the size of eQVzz/h, for the isotope's tabulated quadrupole moment Q (Stone, IAEA, INDC(NDS)-0833, 2021). A site's number counts its element's sites in the structure's order."], "caution": "Some of these results are doubtful; see the notes after them.", "values": {"sites": {"Cu": {"Vzz_1e21_V_per_m2": -0.75, "asymmetry": 0.83, "Vzz_axis": "along b", "isotope": "63Cu", "quadrupole_coupling_size_MHz": 3.99, "highest_NQR_line_MHz": 2.21}, "Ag": {"Vzz_1e21_V_per_m2": -2.28, "asymmetry": 0.72}, "Zn1": {"Vzz_1e21_V_per_m2": -1.48, "asymmetry": 0.75, "isotope": "67Zn", "quadrupole_coupling_size_MHz": 4.37, "highest_NQR_line_MHz": 1.2}, "Zn2": {"Vzz_1e21_V_per_m2": 1.7, "asymmetry": 0.78, "isotope": "67Zn", "quadrupole_coupling_size_MHz": 5.02, "highest_NQR_line_MHz": 1.38}, "Zn3": {"Vzz_1e21_V_per_m2": -1.81, "asymmetry": 0.29, "isotope": "67Zn", "quadrupole_coupling_size_MHz": 5.34, "highest_NQR_line_MHz": 1.58}}}, "structure": {"cell": {"a": 9.544, "b": 2.985, "c": 9.038, "beta": 107.37}, "sites": [["Cu", "4i", 0.3217, 0, 0.7532], ["Ag", "2a", 0, 0, 0], ["Zn", "4i", 0.0017, 0, 0.6805], ["Zn", "4i", 0.3159, 0, 0.1156], ["Zn", "4i", 0.3421, 0, 0.4522]], "relaxed_in": "r²SCAN", "starting_structure": "a calculated one from the Alexandria database"}, "ground_state": {"method": "r²SCAN", "program": "dft", "energy_above_hull_meV_per_atom": 59, "magnetic_order": "none"}, "notes_on_the_results": {"notes": ["At Cu, a coarser mesh of k-points changes the gradient by 8%.", "By Löwdin's projections, Cu's d orbitals hold 9.83 electrons, and dxy + dx²−y² − (dxz + dyz)/2 − dz² is 0.00, with z along the axis of Vzz. These counts move charge from anions to cations, so they compare only between sites with like neighbours, and to about 0.03 electron. A positive imbalance makes Vzz more positive, but uneven p orbitals, which aren't counted, often outweigh it.", "At Ag, Zn1, Zn2 and Zn3, a coarser mesh of k-points may change the gradient by up to a quarter, or by 0.04 × 10²¹ V/m² where it is small.", "Where the asymmetry is near 1, Vzz's sign and axis say little.", "The remaining notes are on the crystal's structure and ground state.", "The crystal's relaxation moved far from the starting structure."]}, "run_times": {"this_property": ["r²SCAN single point with electric field gradients, 2 runs (9 atoms): 20 s (1,800 k-points) and 54 s (3,600 k-points) on 16 vCPUs.", "r²SCAN single point (9 atoms, 800 k-points): 15 s on 16 vCPUs (AMD EPYC).", "Together these used 24 vCPU-minutes."]}}